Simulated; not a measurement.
{"formula": "Y4SiAs2S", "space_group": "P2/m", "property": "electric field gradients and quadrupole couplings", "method": {"name": "r²SCAN", "program": "dft", "known_error": "In our tests on 74 crystals, 83 quadrupole couplings of various elements lay typically 10% from the measured ones, and within 25% four times in five, though small ones can be far off."}, "notes": ["The gradients are for atoms at rest. Vzz is the tensor's principal value of largest size. A coupling is the size of eQVzz/h, for the isotope's tabulated quadrupole moment Q (Stone, IAEA, INDC(NDS)-0833, 2021). A site's number counts its element's sites in the structure's order."], "caution": "Some of these results are doubtful; see the notes after them.", "values": {"sites": {"Y1": {"Vzz_1e21_V_per_m2": -5.13, "asymmetry": 0.07}, "Y2": {"Vzz_1e21_V_per_m2": 4.3, "asymmetry": 0.03}, "Si": {"Vzz_1e21_V_per_m2": 0.76, "asymmetry": 0.85}, "As1": {"Vzz_1e21_V_per_m2": 1.16, "asymmetry": 0.27, "Vzz_axis": "at 45° to its shortest bond (to Y)", "isotope": "75As", "quadrupole_coupling_size_MHz": 8.75, "highest_NQR_line_MHz": 4.43}, "As2": {"Vzz_1e21_V_per_m2": 1.53, "asymmetry": 0.64, "Vzz_axis": "along a", "isotope": "75As", "quadrupole_coupling_size_MHz": 11.5, "highest_NQR_line_MHz": 6.13}, "S": {"Vzz_1e21_V_per_m2": -1.14, "asymmetry": 0.69, "isotope": "33S", "quadrupole_coupling_size_MHz": 1.91, "highest_NQR_line_MHz": 1.03}}}, "structure": {"cell": {"a": 7.065, "b": 4.076, "c": 7.074, "beta": 109.31}, "sites": [["Y", "2m", 0.2497, 0, 0.7545], ["Y", "2n", 0.2475, 0.5, 0.2484], ["Si", "1a", 0, 0, 0], ["As", "1e", 0.5, 0.5, 0], ["As", "1g", 0.5, 0, 0.5], ["S", "1f", 0, 0.5, 0.5]], "relaxed_in": "r²SCAN", "starting_structure": "a calculated one from the Alexandria database"}, "ground_state": {"method": "r²SCAN", "program": "dft", "energy_above_hull_meV_per_atom": 35, "magnetic_order": "none"}, "notes_on_the_results": {"notes": ["At As2, a coarser mesh of k-points changes the gradient by 7%.", "By Löwdin's projections, As1's p orbital along the axis of Vzz holds 1.36 electrons, and the two across it 1.36 each on average; As2's p orbital along the axis of Vzz holds 1.35 electrons, and the two across it 1.35 each on average. These counts move charge from anions to cations, so they compare only between sites with like neighbours, and to about 0.03 electron. In our tests an imbalance of under 0.2 electron followed the gradient poorly.", "At Y1, Y2, Si and S, a coarser mesh of k-points may change the gradient by up to a quarter, or by 0.04 × 10²¹ V/m² where it is small.", "Where the asymmetry is near 1, Vzz's sign and axis say little."]}, "run_times": {"this_property": ["r²SCAN single point with electric field gradients, 2 runs (8 atoms): 16 s (960 k-points) and 26 s (1,920 k-points) on 16 vCPUs (AMD EPYC).", "r²SCAN single point (8 atoms, 432 k-points): 8 s on 16 vCPUs (AMD EPYC).", "Together these used 13 vCPU-minutes."]}}